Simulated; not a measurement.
{"fragment": "SiH3SiH2", "formula": "Si2H5", "covered_by": "acac*, 4 in the cell, or 2.3 a nm²", "abbreviations": {"acac": "acetylacetonate, C5H7O2"}, "face": "Mo(110)", "about": "Part of a network of reactions for the thermal atomic layer deposition of Mo on itself. The slab was cut from the crystal at rev-vdW-DF2's lattice (a = 3.149 Å), and is 6.7 Å thick, with its lowest 50% of atoms held. In rev-vdW-DF2's tests of this slab with Cl, CO and an adatom, a finer k-mesh than the energies' moved an energy of adsorption by up to 0.03 eV (1.5%), a wider cell (where the site was the same) by 0.02 eV (0.8%), and more held layers by 0.02 eV (0.9%), where the percentages are of those energies' mean size. ", "method": "Plane-wave PAW DFT in our DFT code. rev-vdW-DF2 made the structures and vibrations, from starts that learned potentials proposed, and r²SCAN+rVV10, optB88-vdW and RPBE are single points on those structures. optB88-vdW is close kin to rev-vdW-DF2, so their agreement shows little. RPBE has no dispersion, so it binds large fragments too weakly, to the slab and to each other. A star marks what is adsorbed. Energies are electronic, with no zero-point energy unless they say so. PET-MAD ran with D3 dispersion. The slab is Mo100, with its lowest 50 atoms held, in a cell of 1.75 nm² by 25 Å, with a dipole correction. Its k-mesh is 2×2 shifted for structures and 3×3 for energies, which are extrapolated from a Gaussian smearing of 0.2 eV. Each energy had a search for lower electronic states. rev-vdW-DF2's also tested for a magnet, and the other methods have spin only where it found one. In a bond or a structure the slab's atoms are marked (s) and the layer's (l), and z is from the slab's highest atom under the layer alone. Atoms count as bonded within 1.22 times the sum of their covalent radii plus 0.1 Å, and hollows of different stacking aren't told apart. Wavenumbers are with the slab held still, so by the reduced mass the stretch of a bond to one of its atoms is too low, by up to about half where that atom is much the lighter. The layer is held still too, so the stretch of a heavy atom's bond to one of its light atoms can be several times too low. The layer's copies are spectators, and whatever the equation names is added to them. Every structure has that same count, which stay whole on the slab but are arranged anew, and its energy is taken against the layer alone, as its own search arranged it, which needn't be the lowest way. What is added can squeeze the spectators into the rest of a small cell, which can cost more than on a wide face at this coverage. Only a metal atom that is added, bare or in a complex, may bond to spectators, and not if one of its ligands is their like. Any other bond to one counts as another species, and so as another step. Whether such a layer would form, or last at a process's temperature, isn't tested here.", "the_layer_alone_in_rev-vdW-DF2": {"copies_by_their_bonds": {"C to 1 Mo (×2); C to 2 Mo; O to 2 Mo (×2)": 3, "C to 2 Mo (×3); O to 2 Mo; O to 3 Mo": 1}}, "known_errors": ["Against 9 binding energies of H, O and small molecules on Ru, Rh and Ir, derived from measurements, the mean absolute error was 0.33 eV (29% of the mean size) in rev-vdW-DF2, 0.49 (43%) in r²SCAN+rVV10, 0.33 (29%) in optB88-vdW and 0.29 (25%) in RPBE. In rev-vdW-DF2, all of them were too strong. RPBE's error is mostly that of NH₃ and two alkanes, which it binds too weakly or not at all. In rev-vdW-DF2, 7 differences between them of over 0.2 eV (0.61 on average) were 25% off, and 100% had the right sign. So rev-vdW-DF2 missed our pass mark (0.2 eV and 25%, with differences under 50% off and 85% right in sign). Trends between faces are barely tested. No measured case had a halogen, a precursor or a large ligand, or was on Mo or a compound.", "That check is of clean faces. Among spectators only two values were checked, water's binding among O on Ru and CO's barrier to burning among O on Rh (with 0.44 of a layer, against the measured 0.5), and the mean absolute error was 0.18 eV (20% of the mean size) in rev-vdW-DF2, 0.33 (37%) in r²SCAN+rVV10, 0.18 (21%) in optB88-vdW and 0.27 (30%) in RPBE. These are too few for a pass.", "A lower arrangement may exist. A fragment that is no step's reactant has seldom had such a start.", "Of 161 random states and tops on covered faces, a search twice as long from another seed found one lower by over 0.1 eV for 29 (18%), by 1.12 eV at most, and only a higher one for 25. It found one for 1 of the 2 that had none.", "In 14 random cases with no spin in the narrower cells, VASP's r²SCAN+rVV10 gave the saddles' heights over their two ends within 0.008 eV of this program's on average (1.0% of their mean size), and 0.04 eV at worst."], "search": "The learned potential PET-MAD relaxed 69 starts, and then 48 changes to the lowest. Some were set aside, as it broke up (21 starts); a spectator broke up (7 starts). Another learned potential relaxed the lowest again. DFT relaxed 4 of the proposed structures.", "reaction": "2 SiH4(g) → SiH3SiH2* + 1.5 H2(g)", "its_energy_eV": {"covered": {"rev-vdW-DF2": -2.05, "r²SCAN+rVV10": -2.47, "optB88-vdW": -1.73, "RPBE": -0.87, "range": "1.60 eV, 90% of their mean size (0.74 eV without RPBE)", "signs": "agree"}, "clean": {"rev-vdW-DF2": -2.25, "r²SCAN+rVV10": -2.47, "optB88-vdW": -2.1, "RPBE": -1.59}}, "rise_from_the_clean_face_eV": {"rev-vdW-DF2": 0.2, "r²SCAN+rVV10": 0.0, "optB88-vdW": 0.37, "RPBE": 0.72, "range": "0.72 eV, 223% of their mean size (0.37 eV without RPBE)", "signs": "too near zero to tell"}, "in_rev-vdW-DF2": {"bonded": "Si to 3 Mo; H to 1 Mo (×2)", "bonded_on_the_clean_face": "Si to 3 Mo; H to 1 Mo (×2)", "bonds_to_the_slab_Å": {"Si1–Mo(s)": [2.5, 2.56, 2.58], "H2–Mo(s)": [1.85], "H3–Mo(s)": [1.87]}, "own_bonds_Å": {"Si1–H2": 1.75, "Si1–H3": 1.7, "Si1–Si4": 2.35, "Si4–H5": 1.5, "Si4–H6": 1.5, "Si4–H7": 1.5}, "bader_charge_e": -0.6, "bader_charges_e": {"Si1": 0.47, "H2": -0.5, "H3": -0.55, "Si4": 1.92, "H5": -0.65, "H6": -0.65, "H7": -0.65}, "work_function_eV": {"the_layer_alone": 3.74, "with_it": 3.78}, "wavenumbers_cm-1": "66 72 132 172 194 220 417 468 486 496 514 837 887 907 915 1071 1384 1407 2117 2129 2144", "to_the_nearest_spectators_Å": ["H2–H(l) 2.58", "H2–H(l) 2.83", "Si1–H(l) 2.96"], "structure_Å": "Si1 0.00 0.00 1.80; H2 1.27 -1.20 1.79; H3 -1.29 -1.11 1.80; Si4 0.22 0.12 4.13; H5 0.00 -1.21 4.79; H6 1.62 0.56 4.42; H7 -0.72 1.11 4.76; Mo(s) 1.37 -1.11 -0.06; Mo(s) 0.41 1.50 -0.17; Mo(s) -1.48 -1.02 -0.05; H(l) 3.30 -2.34 2.89; H(l) 0.29 -3.84 2.04; H(l) -2.61 0.63 3.03"}, "notes": ["Some of the clean face's values are from a cell of another width."], "doubts": ["Some of these results are doubtful; see the notes after them."], "notes_on_the_results": {"doubts": ["In rev-vdW-DF2 2 of 4 starts of SiH3SiH2* didn't stay as they were. The lowest of those became SiH3* + SiH2*, 0.01 eV below the given state, which may be short-lived."]}, "run_times": ["a search for a fragment's layers with the learned potential PET-MAD (212 atoms): 4,289 s on 16 vCPUs (AMD EPYC).", "anneals by molecular dynamics, and relaxations with a learned potential, and not DFT (156 atoms): 136 s on one shared H100.", "relaxations with a learned potential, and not DFT, 2 runs (156 to 163 atoms): 1 to 3 s each on one shared H100.", "rev-vdW-DF2 relaxation of a slab in our DFT code, 8 runs (156 to 163 atoms): 314 to 811 s each on 16 vCPUs (AMD EPYC, Intel Xeon).", "a run of our DFT code that needed more memory, 3 runs (156 to 163 atoms): 304 to 448 s each on 16 vCPUs (AMD EPYC).", "rev-vdW-DF2 single point on a slab in our DFT code, with a search for lower electronic states, 3 runs (156 to 163 atoms): 316 to 485 s each on 32 vCPUs (AMD EPYC).", "a search for a fragment's poses with the learned potential PET-MAD (107 atoms): 154 s on 16 vCPUs (AMD EPYC).", "a search for a fragment's poses among spectators with the learned potential PET-MAD (163 atoms): 1,280 s on 16 vCPUs (Intel Xeon).", "r²SCAN+rVV10 single point on a slab in our DFT code, with a search for lower electronic states, 2 runs (156 to 163 atoms): 420 to 511 s each on 16 vCPUs (AMD EPYC, Intel Xeon).", "optB88-vdW single point on a slab in our DFT code, with a search for lower electronic states, 2 runs (156 to 163 atoms): 139 to 179 s each on 16 vCPUs (AMD EPYC).", "RPBE single point on a slab in our DFT code, with a search for lower electronic states, 2 runs (156 to 163 atoms): 149 to 157 s each on 16 vCPUs (AMD EPYC).", "rev-vdW-DF2 single point on a slab in our DFT code, with a search for lower electronic states (156 atoms): 78 s on 16 vCPUs (AMD EPYC).", "rev-vdW-DF2 force constants of an adsorbate by finite differences in our DFT code, 2 runs (163 atoms): 868 to 934 s each on 16 vCPUs (AMD EPYC)."]}